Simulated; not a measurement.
{"material": "Mo(110) on V-ended V₃Si(001) (A15 structure)", "family": "metal films on silicides and a germanide", "design": {"metal": "Mo(110)", "substrate": "V3Si(001):V"}, "interface": "Mo(110) on V-ended V₃Si(001) (A15 structure)", "metal_structure": "bcc", "model": "A clean film on a clean face, at 0 K. It is strained to a common cell with at least six of its atoms to a layer, and never to a smaller one or a multiple of that, even where the two lattices match, so it usually meets the face at many different sites. The work of adhesion is the work to part them, or twice the metal's surface energy if that is less. The contact angle follows from it by the Young–Dupré equation.", "method": "r²SCAN+rVV10 with PAW at 450 eV, in the DFT code. The learned potential PET-MAD searched for the face's reconstruction and the film's placing, and DFT relaxed the lowest that it found, with the ceramic's lower half held and the film's outer layers rigid. There is no dipole correction. Each material's crystal and surface energy, and an insulator's band edges, were calculated once beforehand, and aren't among this design's timed runs.", "check_against_measurements": {"summary": "No measurement of wetting was found for these crystals, so the values are unchecked. On insulating oxides and halides, the same method's changes were 0.73 J/m² off, against 0.84 for predicting none.", "properties": {}}, "warnings": ["This face's ending names its highest atoms, or an ionic crystal's highest cation, which needn't make up its whole outer plane."], "work_of_adhesion_J_per_m2": 4.61, "work_to_part_J_per_m2": 4.61, "work_to_part_before_sides_relax_J_per_m2": 5.51, "work_to_part_by_PET_MAD_J_per_m2": 4.04, "contact_angle_degrees": 68, "metal_surface_energy_J_per_m2": 3.37, "ceramic_surface_energy_mean_of_both_faces_J_per_m2": 2.97, "first_layer_above_highest_ceramic_atom_angstrom": 1.59, "first_layer_to_nearest_ceramic_atom": {"Mo–V": {"least_angstrom": 2.1, "mean_angstrom": 2.59}, "Mo–Si": {"least_angstrom": 2.6, "mean_angstrom": 3.37}}, "in_the_top_angstrom_of_a_cell_of_the_bare_face": "1 V", "area_angstrom2": 43.6, "film_principal_strains": [0.0501, -0.0099], "angle_as_laid_between_film_shortest_in_plane_bond_and_face_shortest_repeat_degrees": 33.7, "k_mesh": [5, 3, 1], "crystals": ["V₃Si is indexed in Pm-3n, with a = 4.668 Å, as DFT relaxed it. It started from the Crystallography Open Database's entry 2300555, which PET-MAD relaxed first."], "structure_relaxed_by_PET_MAD": {"cell_angstrom": [[4.668, 0.0, 0.0], [0.0, 9.337, 0.0], [0.0, 0.0, 27.34]], "elements": ["V", "V", "V", "V", "Si", "Si", "V", "V", "V", "V", "V", "V", "Si", "Si", "V", "V", "V", "V", "V", "V", "Si", "Si", "V", "V", "V", "V", "V", "V", "Si", "Si", "V", "V", "Mo", "Mo", "Mo", "Mo", "Mo", "Mo", "Mo", "Mo", "Mo", "Mo", "Mo", "Mo", "Mo", "Mo", "Mo", "Mo", "Mo", "Mo", "Mo", "Mo", "Mo", "Mo", "Mo", "Mo"], "positions_angstrom": [[2.333, 3.515, 5.627], [2.333, 8.184, 5.627], [2.333, 1.152, 5.628], [2.333, 5.821, 5.628], [4.667, 0.0, 5.5], [4.667, 4.668, 5.5], [4.667, 2.334, 6.493], [4.667, 7.003, 6.493], [1.17, 9.337, 7.821], [1.17, 4.668, 7.821], [3.497, 9.336, 7.821], [3.497, 4.668, 7.821], [2.334, 2.334, 7.857], [2.334, 7.002, 7.857], [0.0, 2.334, 8.978], [0.0, 7.003, 8.978], [2.332, 3.528, 10.11], [2.332, 8.151, 10.204], [2.331, 1.137, 10.108], [2.332, 5.852, 10.205], [-0.003, -0.027, 10.176], [-0.002, 4.691, 10.179], [4.668, 2.332, 11.244], [4.668, 7.0, 11.377], [1.173, 9.363, 12.562], [1.174, 4.64, 12.558], [3.495, 0.026, 12.561], [3.495, 4.642, 12.556], [2.333, 2.33, 12.335], [2.333, 7.0, 12.602], [-0.002, 2.333, 13.417], [0.001, 7.049, 13.603], [2.33, 5.456, 15.087], [4.666, 6.923, 15.7], [2.331, 8.428, 15.066], [4.667, 9.931, 15.183], [2.335, 11.556, 14.949], [4.667, 3.93, 15.211], [2.333, 3.794, 17.34], [4.668, 5.279, 17.495], [2.332, 6.924, 17.467], [4.667, 8.559, 17.499], [2.333, 10.054, 17.338], [4.667, 11.591, 17.346], [2.335, 5.362, 19.617], [4.669, 6.918, 19.617], [2.335, 8.475, 19.617], [4.669, 10.031, 19.617], [2.335, 11.587, 19.617], [4.669, 3.806, 19.617], [2.335, 3.806, 21.84], [4.669, 5.362, 21.84], [2.335, 6.918, 21.84], [4.669, 8.475, 21.84], [2.335, 10.031, 21.84], [4.669, 11.587, 21.84]]}, "structure_relaxed_by_DFT": {"cell_angstrom": [[4.668, 0.0, 0.0], [0.0, 9.337, 0.0], [0.0, 0.0, 27.34]], "elements": ["V", "V", "V", "V", "Si", "Si", "V", "V", "V", "V", "V", "V", "Si", "Si", "V", "V", "V", "V", "V", "V", "Si", "Si", "V", "V", "V", "V", "V", "V", "Si", "Si", "V", "V", "Mo", "Mo", "Mo", "Mo", "Mo", "Mo", "Mo", "Mo", "Mo", "Mo", "Mo", "Mo", "Mo", "Mo", "Mo", "Mo", "Mo", "Mo", "Mo", "Mo", "Mo", "Mo", "Mo", "Mo"], "positions_angstrom": [[2.333, 3.515, 5.627], [2.333, 8.184, 5.627], [2.333, 1.152, 5.628], [2.333, 5.821, 5.628], [4.667, 0.0, 5.5], [4.667, 4.668, 5.5], [4.667, 2.334, 6.493], [4.667, 7.003, 6.493], [1.17, 9.337, 7.821], [1.17, 4.668, 7.821], [3.497, 9.336, 7.821], [3.497, 4.668, 7.821], [2.334, 2.334, 7.857], [2.334, 7.002, 7.857], [0.0, 2.334, 8.978], [0.0, 7.003, 8.978], [2.334, 3.519, 10.107], [2.334, 8.153, 10.173], [2.334, 1.15, 10.108], [2.334, 5.851, 10.174], [-0.0, -0.018, 10.148], [-0.0, 4.686, 10.146], [4.668, 2.335, 11.258], [4.667, 7.0, 11.347], [1.166, 9.355, 12.499], [1.161, 4.655, 12.491], [3.5, 0.018, 12.5], [3.505, 4.654, 12.493], [2.333, 2.334, 12.328], [2.333, 7.0, 12.572], [-0.001, 2.325, 13.398], [-0.001, 7.036, 13.55], [2.332, 5.457, 15.02], [4.665, 6.925, 15.649], [2.331, 8.421, 14.985], [4.666, 9.899, 15.135], [2.334, 11.526, 14.92], [4.667, 3.969, 15.148], [2.332, 3.803, 17.265], [4.666, 5.273, 17.426], [2.332, 6.922, 17.398], [4.666, 8.572, 17.426], [2.332, 10.043, 17.28], [4.667, 11.593, 17.276], [2.332, 5.368, 19.524], [4.667, 6.924, 19.524], [2.332, 8.481, 19.524], [4.667, 10.037, 19.524], [2.332, 11.593, 19.524], [4.667, 3.812, 19.524], [2.332, 3.812, 21.746], [4.667, 5.368, 21.746], [2.332, 6.924, 21.746], [4.667, 8.481, 21.746], [2.332, 10.037, 21.746], [4.667, 11.593, 21.746]]}, "run_times": ["search of a film's placings with PET-MAD (56 atoms): 47 s on 16 vCPUs (AMD EPYC).", "r²SCAN+rVV10 relaxation of a slab, 5 runs (24 to 56 atoms): 30 to 468 s each on 16 vCPUs (AMD EPYC, Intel Xeon)."]}